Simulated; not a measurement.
{"formula": "Rb3AcPu2O9", "space_group": "C2", "property": "relaxed structure and formation energy", "method": {"name": "r²SCAN+U (U = 1 eV on Pu)", "program": "dft", "known_error": "On 18 oxides and halides of Np and Pu in our tests, each left out of the fit of its elements' energies, it missed measured formation enthalpies by 0.04 eV per atom on average, but, partly against estimated enthalpies, it put some halides 0.05 to 0.27 too low."}, "notes": ["A learned potential took the relaxation's first steps, and DFT finished it. No distortion of lower symmetry was looked for, except any that an order of spins or orbitals brings, so the crystal may be unstable against one.", "The values with spin–orbit coupling rest on a further run, with no atom moved and the spins started along c. All the others leave it out.", "The hull is built from a list of measured and predicted phases of these elements, in the same method. Most of those were relaxed by a learned potential and then loosely by DFT, which in a few left the potential's cell as it was.", "The energies of the metals with a U, and of O₂, F₂ and Cl₂, each have a shift that is fitted to measured formation enthalpies.", "The density takes Pu's mass number as 244.", "A label such as Rb1 counts that element's sites, in the structure's order.", "The formation energy is relative to bcc Rb, fcc Ac, Pu's fitted energy and O₂'s fitted energy.", "Our list of phases has no other structure of this formula, so none was compared.", "The moments on plutonium are the spins alone, without the orbital moment, which opposes the spin and is usually as large or larger. The real moments on plutonium, and their order, may be quite different, or they may vanish.", "Actinium and plutonium have no stable isotopes, so this crystal is radioactive.", "The formation energy isn't corrected for spin–orbit coupling.", "In our tests on NpO₂ and PuO₂, the gap in r²SCAN+U was 0.9 to 1.4 eV too narrow (against the measured gaps in McCleskey et al., J. Appl. Phys. 113, 013515, 2013).", "With spin–orbit coupling a gap in r²SCAN+U is usually too narrow, so it needn't be nearer the real one than the gap without.", "r²SCAN+U can choose the wrong magnetic order, or give one to a crystal that really has none."], "caution": "Some of these results are doubtful; see the notes after them.", "values": {"formation_energy_eV_per_atom": -2.661, "energy_above_hull_meV_per_atom": 56, "band_gap_eV": 1.36, "gap_is_direct": false, "least_direct_gap_eV": 1.39, "density_g_per_cm3": 7.07, "volume_Å3_per_atom": 17.46, "magnetic_order": "antiferromagnetic", "kind_of_order_is_decided_in_this_method": true, "net_moment_μB_per_formula_unit": 0.0, "band_gap_with_spin_orbit_eV": 1.22, "dimensions_of_bonding": 3, "is_polar": true, "nearest_neighbours_Å": {"Pu–O": 1.93, "Ac–O": 2.37, "Rb–O": 3.02}, "neighbours": {"Rb1": "12 O at 3.02 to 3.19 Å [RbO₁₂ cuboctahedron]", "Rb2": "12 O at 3.02 to 3.26 Å [RbO₁₂ cuboctahedron]", "Ac": "6 O (2 at 2.37, 2 at 2.46 and 2 at 2.58 Å) [AcO₆ octahedron, angles 87 to 95°]", "Pu": "6 O at 1.93 to 2.41 Å [PuO₆ octahedron, uneven bonds]", "O1": "2 Pu at 2.16 Å (175° apart) and 4 Rb (1 at 3.10, 2 at 3.14 and 1 at 3.19 Å)", "O2, O3 and O4": "1 Pu at 1.93 to 2.08 Å, 1 Ac at 2.37 to 2.58 Å and 4 Rb at 3.02 to 3.24 Å", "O5": "2 Pu at 1.97 and 2.41 Å (174° apart) and 4 Rb at 3.02 to 3.26 Å"}, "shortest_distances_of_other_pairs_Å": {"Rb–Pu": 3.77, "Rb–Ac": 3.81}, "lowest_mixture_of_other_formulas": [{"formula": "Rb2PuO4", "space_group": "I4/mmm", "share_of_atoms": 0.653, "formation_energy_eV_per_atom": -2.441, "structure_is_from": "the Materials Project"}, {"formula": "AcPuO4", "space_group": "C2/c", "share_of_atoms": 0.16, "formation_energy_eV_per_atom": -3.441, "structure_is_from": "our own calculations"}, {"formula": "Ac3PuO7", "space_group": "Cmcm", "share_of_atoms": 0.147, "formation_energy_eV_per_atom": -3.612, "structure_is_from": "Alexandria"}, {"formula": "RbO2", "space_group": "I4/mmm", "share_of_atoms": 0.04, "formation_energy_eV_per_atom": -1.022, "structure_is_from": "the Materials Project"}], "energy_above_that_mixture_meV_per_atom": 56}, "structure": {"cell": {"a": 10.849, "b": 6.288, "c": 7.68, "beta": 90.36}, "sites": [["Rb", "2a", 0, 0, 0], ["Rb", "4c", 0.1663, 0.4949, 0.6665], ["Ac", "2b", 0, 0.0007, 0.5], ["Pu", "4c", 0.1653, 0.4932, 0.1569], ["O", "2a", 0, 0.5072, 0], ["O", "4c", 0.0885, 0.2547, 0.3099], ["O", "4c", 0.0934, 0.7063, 0.3065], ["O", "4c", 0.1807, 0.9876, 0.6937], ["O", "4c", 0.2411, 0.2802, 0.0034]], "relaxed_in": "r²SCAN+U (U = 1 eV on Pu)", "before_relaxation": {"source": "a calculated one from the Alexandria database", "space_group": "P-3m1", "cell": {"a": 6.269, "c": 7.731}, "sites": [["Rb", "1a", 0, 0, 0], ["Rb", "2d", "1/3", "2/3", 0.332], ["Ac", "1b", 0, 0, 0.5], ["Pu", "2d", "1/3", "2/3", 0.8458], ["O", "3e", 0.5, 0, 0], ["O", "6i", 0.182, 0.818, 0.6922]]}}, "notes_on_the_results": {"notes": ["The crystal's relaxation began in space group P-3m1 with 15 atoms in the primitive cell, and didn't keep that symmetry.", "Through its 6 O, Ac shares corners with 6 Pu. Through its 6 O, Pu shares corners with 3 Ac and 3 Pu (Pu–O–Pu 174 to 175°). That count leaves out Rb.", "Occupations of the f shells' natural orbitals, out of 1 for each spin, with U = 1 eV on Pu: Pu, majority 0.99, 0.98, 0.56, 0.43, 0.27, 0.23, 0.20 and minority 0.34, 0.25, 0.20, 0.16, 0.14, 0.09, 0.00. These 5f orbitals are found without spin–orbit coupling, which would mix them, so the real states are combinations of them.", "The electrons with a U may settle in several states, and this is the lowest that a search found in this cell. The orbitals with a U have less symmetry than the starting structure, and the atoms were free to follow. An order of f orbitals can distort a crystal far more here than it really does.", "The band gap is indirect, from the zone-boundary point k = (1, 0, −0.5) to the zone-boundary point k = (0.5, 0.5, −0.5). The least direct gap lies at the zone-boundary point k = (1, 0, −0.5). Here k is in the reciprocal axes of the conventional cell."]}, "run_times": {"relaxation_and_ground_state": ["The learned potential PET-OMat, first guess at the structure, which DFT may not use (15 atoms): 10 s on 4 vCPUs (AMD EPYC).", "r²SCAN+U single point, 13 runs (15 atoms): from 18 s (36 k-points, light settings) to 4.2 min (36 k-points, spin-polarised) on 4 vCPUs (Intel Xeon), summing to 18 min.", "r²SCAN+U single point, 10 runs (spin-polarised): from 36 s (15 atoms, 36 k-points) to 3.1 min (15 atoms, 144 k-points) on 16 vCPUs, summing to 12 min.", "r²SCAN+U search for the lowest filling of the orbitals, 3 runs (15 atoms, spin-polarised, light settings): from 83 s (16 k-points) to 4.1 min (18 k-points) on 4 vCPUs (Intel Xeon), summing to 8.2 min.", "r²SCAN+U relaxation, 2 runs (15 atoms, spin-polarised): 2.0 min (36 k-points, 7 steps) and 12 min (100 k-points, 20 steps) on 16 vCPUs (Intel Xeon).", "r²SCAN+U single point with band energies, 3 runs (15 atoms, spin-polarised): from 40 s (36 k-points, bands at 18 k-points) to 2.0 min (144 k-points, bands at 67 k-points) on 16 vCPUs (Intel Xeon), summing to 4.5 min.", "r²SCAN+U+SOC single point with band energies, 2 runs (15 atoms, 36 k-points): 2.7 min (bands at 18 k-points) and 17 min (with a search for the band edges over many further k-points) on 16 vCPUs (Intel Xeon).", "Together these used 15 vCPU-hours."]}}